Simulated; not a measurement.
{"formula": "CdGaAlS4", "space_group": "I-4", "property": "spin–orbit splittings at the band edges", "method": {"name": "r²SCAN with spin–orbit coupling", "program": "dft", "known_error": "In our tests on 11 semiconductors with no atom heavier than tellurium, r²SCAN's split-off energies were typically 5% under the measured ones (in Carrier and Wei, arXiv:cond-mat/0403409), while its gaps are usually too narrow, and its spin splittings have had only one test against measurement (Sakano et al., arXiv:1205.3005)."}, "notes": ["The bands, and so the gap, were made self-consistent with spin–orbit coupling, with no atom moved.", "The remaining notes are on the crystal's structure and ground state.", "The gap in r²SCAN is typically 20 to 30% too narrow, by our tests."], "values": {"r²SCAN_gap_without_the_coupling_eV": 3.14, "r²SCAN_gap_with_the_coupling_eV": 3.14, "valence_top_at": "Γ", "conduction_bottom_at": "Γ", "valence_split_off_energy_eV": 0.074, "valence_spin_splitting_meV": 0, "valence_spin_splitting_coefficient_α_eV_Å": 0.11, "conduction_spin_splitting_meV": 0, "conduction_spin_splitting_coefficient_α_eV_Å": "under 0.05"}, "structure": {"cell": {"a": 5.598, "c": 10.201}, "sites": [["Cd", "2a", 0, 0, 0], ["Ga", "2c", 0, 0.5, 0.25], ["Al", "2b", 0, 0, 0.5], ["S", "8g", 0.2235, 0.2333, 0.3667]], "relaxed_in": "r²SCAN", "starting_structure": "a calculated one from the Open Quantum Materials Database"}, "ground_state": {"method": "r²SCAN", "program": "dft", "energy_above_hull_meV_per_atom": 2, "magnetic_order": "none"}, "notes_on_the_results": {"notes": ["Without the coupling, the valence edge at Γ has three levels within 99 meV. With it, the second pair of levels there lies 83 meV lower than the first, and the third 142 meV lower. That fits one threefold level which the crystal field has split, with a split-off energy of 74 meV, though the levels' orbitals weren't examined.", "Without the coupling, the conduction edge isn't a threefold level that lies clear of the other bands, so it gets no split-off energy.", "Spins at the valence edge: the band's two branches lie within 1 meV of each other. Near Γ they part by 2αk, with a linear coefficient α of 0.11 eV Å across [0 0 1] and next to nothing along it. The spins turn the opposite way to k as k goes round the point, in Dresselhaus's pattern. Their component along any one axis makes up at most 50% of their squared length, with each direction of k weighted by its splitting squared. Rashba's pattern makes up 0% of the spins' squared length, with the same weights.", "Spins at the conduction edge: the band's two branches lie within 1 meV of each other. Near Γ they have no splitting that is linear in k, or one with a coefficient under 0.05 eV Å."]}, "run_times": {"this_property": ["r²SCAN+SOC single point with band energies (7 atoms, 4×4×4 k-mesh, with a search for the band edges over many further k-points): 8 s on 16 vCPUs (Intel Xeon)."]}}